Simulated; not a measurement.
{"formula": "Nb3Ge", "space_group": "Pm-3n", "property": "sound speeds, the Debye temperature, and rough estimates of the thermal conductivity", "method": {"name": "Christoffel's equation for sound, starting from the crystal as relaxed in PBE+D3", "program": "dft", "run_in": "PBE+D3", "by_quantity": ["Debye temperature, longitudinal speed of sound, transverse speed of sound: PBE+D3, from the elastic constants"], "in_general": "The elastic constants, from strained cells in the ground state's own method, give the speeds and the Debye temperature. Cahill's model gives the conductivity of a glass, and Slack's formula a rough one for the crystal, with no scattering calculated and the anharmonicity guessed from Poisson's ratio. In our test on 51 measured crystals, with r²SCAN's elastic constants, Slack's was typically off by a factor of 2.6, either way. The ground state's own program gives the stresses. Our own scripts fit the elastic constants to them, and apply the published formulas."}, "structure": {"cell": {"a": 5.099}, "sites": [["Nb", "6c", 0.25, 0, 0.5], ["Ge", "2a", 0, 0, 0]], "relaxed_in": "PBE+D3", "starting_structure": "a calculated one from the Materials Project"}, "values": {"longitudinal_sound_speed_of_a_polycrystal_in_km/s": 5.65, "shear_sound_speed_of_a_polycrystal_in_km/s": 2.81, "Debye_mean_of_the_sound_speeds_in_km/s": 3.16, "highest_sound_speed_in_any_direction_in_km/s": 5.72, "lowest_sound_speed_in_any_direction_in_km/s": 2.74, "acoustic_impedance_of_a_polycrystal_in_MRayl": 49.7, "Debye_temperature_from_the_elastic_constants_in_K": 369, "least_lattice_thermal_conductivity_at_300_K_by_Cahill's_model_in_W/(m_K)": 0.86, "lattice_thermal_conductivity_at_300_K_by_Slack's_formula_in_W/(m_K)": null}, "notes_on_the_results": {"notes": ["Sound, from the elastic constants by the DFT code's PBE+D3: in a polycrystal 5.65 km/s lengthwise and 2.81 in shear, from a bulk modulus of 188 GPa, a shear modulus of 69.7 GPa and a density of 8.80 g/cm³. Its acoustic impedance is 49.7 MRayl.", "The three waves' speeds in km/s are 5.72, 2.74 and 2.74 along a. Over all directions they range from 2.74 to 5.72.", "Debye temperature: 369 K, from a mean speed of 3.16 km/s, which is over the single crystal's directions and weights the slowest waves most.", "Cahill's model gives 0.86 W/(m K) at 300 K for the conductivity that its lattice would have as a glass, which is roughly the least that it could have.", "In PBE+D3 it is a metal, whose electrons carry and scatter heat, so Slack's estimate is left out."]}, "run_times": {"this_calculation": ["PBE+D3 relaxation in a fixed cell for the elastic constants, 2 runs (8 atoms, 13×13×13 k-mesh): 33 s (5 steps) and 42 s (6 steps) on 16 vCPUs (AMD EPYC)."]}}